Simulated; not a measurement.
{"formula": "SrTiO3", "space_group": "R-3c", "property": "point defect", "of": {"defect": "Li on Sr's site"}, "method": {"name": "DD-RSH-CAM supercell at one k-point, with the atoms held where r²SCAN left them after a search in PBEsol, and corrected for its size", "program": "VASP 6.6.1, with our DFT code for the band gap and the permittivities, and pydefect 0.10.1 for the correction", "known_error": "Four deep acceptors' levels were 0.4 to 1.2 eV deeper than measured."}, "notes": ["Charges from +1 to −1 were calculated, in a supercell of 60 atoms whose images lie 9.6 Å apart. There, at one mean-value k-point, away from Γ, VASP relaxed ten defect structures with PBEsol, and then, with r²SCAN, the best at each charge that the defect held. A relaxation stops, often at its first step in the second functional, once it is predicted to gain under 4 meV more in the first or 8 meV in the second, and that gain is counted. One that runs out of steps may have up to 50 meV left. The size correction (after Kumagai and Oba) uses a static permittivity taken as over 200. In our DFT code's perturbation theory with r²SCAN a polar vibration is imaginary, at 92i cm⁻¹, so the crystal has no static permittivity of its own, and that vibration is taken as real and very soft.", "VASP then ran DD-RSH-CAM on three of the defect's structures and on the perfect cell, with the atoms held. Those are the states that were stable in r²SCAN or might become so, and the hybrid hasn't tested any other charge. The valence-band top is the perfect cell's highest level, moved by r²SCAN's step from its k-point to the true top, and the gap of 4.3 eV is DD-RSH-CAM's by our DFT code. DD-RSH-CAM's share of exact exchange falls from 100% at short range to 18% at long range, which is the inverse of the crystal's electronic permittivity, and is half way between at 0.3 Å. Where a band edge is made of d levels whose shell isn't full, DD-RSH-CAM's gap can be far too wide: by 1 to 3 eV in the monoxides from MnO to NiO (Liu et al., 2020, J. Phys.: Condens. Matter 32, 015502). In our tests it is 0.7 eV too wide in TiO₂, whose shell is empty, and in LiCoO₂, whose cobalt has no moment, it is 6.5 eV where HSE06 gives 4.2.", "This Li has no valence electron left to give once the defect's charge is −1, so at +1 the further holes are on the host's atoms. Only the nearest neighbours are listed, so longer bonds may be left out.", "The remaining notes are on the crystal's structure and ground state.", "The gap in r²SCAN is typically 20 to 30% too narrow, by our tests."], "caution": "Some of these results are doubtful; see the notes after them.", "structure": {"cell": {"a": 5.526, "c": 13.518}, "sites": [["Sr", "6a", 0, 0, 0.25], ["Ti", "6b", 0, 0, 0], ["O", "18e", 0.4815, 0, 0.25]], "relaxed_in": "r²SCAN", "starting_structure": "a calculated one from the Open Quantum Materials Database"}, "values": {"host_band_gap_eV": 4.33, "stable_charges": [1, -1], "transition_levels": [{"charges": "+1/-1", "above_valence_band_eV": 1.14, "below_conduction_band_eV": 3.19}]}, "ground_state": {"method": "r²SCAN", "program": "our DFT code", "energy_above_hull_meV_per_atom": 0, "magnetic_order": "none"}, "notes_on_the_results": {"notes": ["By its imaginary polar vibration the perfect crystal would distort at 0 K, and these numbers are for the undistorted form.", "As the Fermi level rises through the gap, the defect's charge goes from +1 to −1. (+1/−1) lies 1.14 eV above the valence-band top and 3.19 eV below the conduction-band bottom. It takes more than one electron at once (negative U), and there the charge 0 lies 0.24 eV higher.", "Counting from the valence-band top, the study from r²SCAN's energies, in HSE06's gap of 3.4 eV, has (+1/−1) at 0.53 eV. That puts (+1/−1) 2.87 eV below HSE06's conduction-band bottom.", "At a charge of −1, it has 6 O at 2.05 to 3.03 Å, where Sr had 12 O at 2.66 to 2.87 Å (of which 6 O are now 2.90 to 3.62 Å away), and lies 0.9 Å off the site. At a charge of +1, it has 7 O at 2.06 to 2.81 Å, where Sr had 12 O at 2.66 to 2.87 Å (of which 5 O are now 2.99 to 3.53 Å away), and lies 0.7 Å off the site, and one O atom has moved 1.3 Å off its site, and two O have formed a bond of 1.50 Å.", "At a charge of 0, DD-RSH-CAM leaves a force of 1.5 eV/Å, net of any in the perfect cell, on an atom of a localised state that misses being stable by 0.24 eV, so that state might gain up to some tenths of an eV by relaxing."]}, "run_times": {"this_property": ["Our DFT code, r²SCAN DFPT permittivity and Born charges with their ground state (10 atoms, 5×5×5 k-mesh, further k-points of its own for the field's response): 7 s on 16 vCPUs (AMD EPYC).", "Our DFT code, RPA@r²SCAN dielectric matrix at one q-point with its ground state (10 atoms, 4 k-points, 1,070 empty bands, 150 eV screening cutoff): 10 s on 16 vCPUs (AMD EPYC).", "Our DFT code, DD-RSH-CAM single point (10 atoms, 4×4×4 k-mesh): 10 s on 16 vCPUs (AMD EPYC).", "Our DFT code, r²SCAN single point, 2 runs (10 atoms): 6 s (4×4×4 k-mesh) and 6 s (7×7×7 k-mesh) on 4 vCPUs (AMD EPYC).", "Our DFT code, HSE06 single point (10 atoms, 4×4×4 k-mesh): 10 s on 16 vCPUs (AMD EPYC).", "Our DFT code, r²SCAN single point with band energies (10 atoms, 243 k-points, bands at 4 k-points): 7 s on 4 vCPUs (AMD EPYC).", "Our DFT code, r²SCAN DFPT Γ-point phonons, permittivity and Born charges with their ground state (10 atoms, 5×5×5 k-mesh, further k-points of its own for the field's response): 19 s on 16 vCPUs (AMD EPYC).", "pydefect, finite-size charge corrections, 28 runs: 1 to 4 s each on 4 vCPUs, summing to 85 s.", "Its runs, timed or not, include those on the perfect crystal, and the semilocal search for the defect's structures."]}}